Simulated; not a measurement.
{"formula": "C16H15N3S2", "space_group": "P-1", "property": "Bader charges", "method": {"name": "r²SCAN+rVV10, with Bader's analysis of the density", "program": "our DFT code", "known_error": "In our tests on over 100 crystals, our DFT code's and VASP's mean charges of an element differed by 0.01 e in the median, and by about 0.3 e at most, in perchlorates, where our DFT code's match a calculation with all the electrons."}, "notes": ["Sites are numbered by element in the order of the structure's list, and are given only where an element's atoms differ by 0.05 e or more.", "A Bader charge is not an oxidation state: in a salt it's usually smaller, and in an alloy it also counts how the atoms share the space.", "Our own script averages the atoms' charges, and gives any maximum of the density on a bond between two like atoms of a non-metal or metalloid to those atoms.", "The remaining notes are on the crystal's structure and ground state.", "In a crystal of molecules, the gap in r²SCAN+rVV10 was typically 35 to 45% narrower than by G₀W₀ in our tests."], "structure": {"cell": {"a": 5.263, "b": 10.16, "c": 14.437, "alpha": 75.03, "beta": 83.38, "gamma": 77.45}, "sites": [["C", "2i", -0.0045, 0.1452, 0.3945], ["C", "2i", 0.0285, 0.1175, 0.8515], ["C", "2i", 0.0411, 0.2686, 0.513], ["C", "2i", 0.1291, 0.1586, 0.4677], ["C", "2i", 0.1832, 0.6341, 0.5195], ["C", "2i", 0.1695, 0.2852, 0.5916], ["C", "2i", 0.2279, 0.7576, 0.6363], ["C", "2i", 0.2374, 0.4399, 0.1937], ["C", "2i", 0.3155, 0.6466, 0.5935], ["C", "2i", 0.2947, 0.3084, 0.1759], ["C", "2i", 0.3142, 0.6336, 0.9104], ["C", "2i", 0.3976, 0.8738, 0.8937], ["C", "2i", 0.3912, 0.2054, 0.6295], ["C", "2i", 0.3865, 0.505, 0.8887], ["C", "2i", 0.4756, 0.7305, 0.8772], ["C", "2i", 0.4944, 0.7643, 0.2956], ["H", "2i", 0.0632, 0.0582, 0.3614], ["H", "2i", 0.0591, 0.4723, 0.235], ["H", "2i", 0.0765, 0.3729, 0.6218], ["H", "2i", 0.135, 0.6591, 0.953], ["H", "2i", 0.1634, 0.2367, 0.2035], ["H", "2i", 0.2537, 0.5487, 0.4851], ["H", "2i", 0.2647, 0.7065, 0.1763], ["H", "2i", 0.3008, 0.0815, 0.4916], ["H", "2i", 0.2645, 0.4274, 0.9129], ["H", "2i", 0.3342, 0.7689, 0.6928], ["H", "2i", 0.321, 0.8728, 0.9675], ["H", "2i", 0.4125, 0.3274, 0.7309], ["H", "2i", 0.4898, 0.5713, 0.6174], ["H", "2i", 0.4422, 0.0699, 0.1241], ["H", "2i", 0.4945, 0.116, 0.6034], ["N", "2i", 0.1827, 0.8024, 0.1928], ["N", "2i", 0.2821, 0.8435, 0.2607], ["N", "2i", 0.3934, 0.5321, 0.1628], ["S", "2i", 0.1346, 0.9614, 0.8151], ["S", "2i", 0.169, 0.1651, 0.9317]], "relaxed_in": "r²SCAN+rVV10", "starting_structure": "a measured one from the Crystallography Open Database"}, "values": {"mean_charges_e": {"C": 0.08, "H": 0.1, "N": -1.0, "S": 0.11}, "charges_of_unlike_sites_e": {"C1": -0.04, "C2": 0.08, "C3": 0.0, "C4": -0.04, "C5": -0.05, "C6": -0.03, "C7": -0.05, "C8": 0.54, "C9": -0.04, "C10": -0.04, "C11": -0.04, "C12": -0.1, "C13": 0.0, "C14": 0.53, "C15": -0.02, "C16": 0.63, "H1": 0.07, "H2": 0.06, "H3": 0.04, "H4": 0.09, "H5": 0.09, "H6": 0.04, "H7": 0.52, "H8": 0.04, "H9": 0.08, "H10": 0.06, "H11": 0.1, "H12": 0.06, "H13": 0.04, "H14": 0.09, "H15": 0.06, "N1": -0.89, "N2": -0.78, "N3": -1.33, "S1": 0.15, "S2": 0.07}, "mean_basin_volumes_Å3": {"C": 10.5, "H": 6.4, "N": 14.2, "S": 26.9}}, "ground_state": {"method": "r²SCAN+rVV10", "program": "our DFT code", "energy_above_hull_meV_per_atom": 234, "magnetic_order": "none"}, "run_times": {"this_property": ["Our DFT code, r²SCAN+rVV10 single point with Bader charges (72 atoms, 64 k-points): 53 s on 16 vCPUs (AMD EPYC)."]}}